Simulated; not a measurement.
{"formula": "Ca2NiRhN2", "space_group": "Pmmm", "property": "plasma frequency and Fermi velocity", "method": {"name": "r²SCAN", "program": "The DFT code and BoltzTraP2 26.3.1", "known_error": "In our tests on 28 metals, its plasma frequencies missed the measured ones by 13% in the median and were mostly too high, most of all in the magnets Fe and FeSn, at 1.7 and 2.6 times the measured."}, "notes": ["BoltzTraP2 interpolated the bands from 364 irreducible k-points. The sums over the Fermi surface are at 300 K, without spin–orbit coupling. The plasma frequency is Drude's, unscreened. All electrons are taken to have one mean free path λ, which isn't calculated. Correlations that make electrons heavier are left out."], "values": {"plasma_frequency_eV": 4.95, "rms_fermi_velocity_1e5_m_per_s": 5.84, "resistivity_times_mean_free_path_1e-16_ohm_m2": 12.3, "lowest_plasma_frequency_eV": 1.3, "highest_plasma_frequency_eV": 6.32, "resistivity_times_mean_free_path_along_best_axis_1e-16_ohm_m2": 8.0, "resistivity_times_mean_free_path_along_worst_axis_1e-16_ohm_m2": 152}, "structure": {"cell": {"a": 3.501, "b": 3.735, "c": 7.087}, "sites": [["Ca", "2q", 0, 0, 0.2461], ["Ni", "1f", 0.5, 0.5, 0], ["Rh", "1h", 0.5, 0.5, 0.5], ["N", "1d", 0.5, 0, 0.5], ["N", "1e", 0, 0.5, 0]], "relaxed_in": "r²SCAN", "starting_structure": "a calculated one from the Open Quantum Materials Database"}, "ground_state": {"method": "r²SCAN", "program": "dft", "energy_above_hull_meV_per_atom": 5, "magnetic_order": "none"}, "notes_on_the_results": {"notes": ["The plasma frequency is 6.32 eV along b, 5.63 along a and 1.30 along c, with a root mean square of 4.95. On their own k-mesh, these sums have 0.42 states per eV and atom at the Fermi level.", "The resistivity times λ is 8.00 × 10⁻¹⁶ Ω m² along a, 8.91 along b and 152 along c, with a harmonic mean of 12.3."]}, "run_times": {"this_property": ["r²SCAN single point with band energies, 2 runs (6 atoms, 448 k-points): 9 s (bands at 150 k-points) and 17 s (bands at 320 k-points) on 4 vCPUs (AMD EPYC).", "r²SCAN single point with band energies (6 atoms, 448 k-points, bands at 364 k-points): 7 s on 16 vCPUs (AMD EPYC).", "BoltzTraP2, band interpolation and Boltzmann transport, 2 runs (6 atoms, 5 bands): 8 s (150 irreducible k-points) and 9 s (364 irreducible k-points) on 4 vCPUs (AMD EPYC).", "Together these used 4.7 vCPU-minutes."]}}